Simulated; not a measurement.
{"formula": "Y2CTe", "space_group": "R-3m", "property": "plasma frequency and Fermi velocity", "method": {"name": "r²SCAN", "program": "The DFT code and BoltzTraP2 26.3.1", "known_error": "In our tests on 28 metals, its plasma frequencies missed the measured ones by 13% in the median and were mostly too high, most of all in the magnets Fe and FeSn, at 1.7 and 2.6 times the measured."}, "notes": ["BoltzTraP2 interpolated the bands from 266 irreducible k-points. The sums over the Fermi surface are at 300 K, without spin–orbit coupling. The plasma frequency is Drude's, unscreened. All electrons are taken to have one mean free path λ, which isn't calculated. Correlations that make electrons heavier are left out."], "caution": "Some of these results are doubtful; see the notes after them.", "structure": {"cell": {"a": 3.854, "c": 20.909}, "sites": [["Y", "6c", 0, 0, 0.2706], ["C", "3a", 0, 0, 0], ["Te", "3b", 0, 0, 0.5]], "relaxed_in": "r²SCAN", "starting_structure": "a calculated one from the Alexandria database"}, "values": {"plasma_frequency_eV": 1.47, "rms_fermi_velocity_1e5_m_per_s": 4.8, "resistivity_times_mean_free_path_1e-16_ohm_m2": 112, "lowest_plasma_frequency_eV": 1.18, "highest_plasma_frequency_eV": 1.6, "resistivity_times_mean_free_path_along_best_axis_1e-16_ohm_m2": 97.7, "resistivity_times_mean_free_path_along_worst_axis_1e-16_ohm_m2": 157}, "ground_state": {"method": "r²SCAN", "program": "dft", "energy_above_hull_meV_per_atom": 6, "magnetic_order": "none"}, "notes_on_the_results": {"notes": ["The plasma frequency is 1.60 eV in the ab plane and 1.18 along c, with a root mean square of 1.47. On their own k-mesh, these sums have 0.081 states per eV and atom at the Fermi level.", "The resistivity times λ is 97.7 × 10⁻¹⁶ Ω m² in the ab plane and 157 along c, with a harmonic mean of 112.", "In this method it has few carriers, whose number rests on a slight overlap of the bands, so these figures are only rough.", "The remaining notes are on the crystal's structure and ground state.", "The crystal lies 6 meV per atom above another structure of this formula, one from OQMD in space group P6_3/mmc."]}, "run_times": {"this_property": ["r²SCAN single point with band energies, 3 runs (4 atoms, 500 k-points): from 8 s (bands at 98 k-points) to 14 s (bands at 320 k-points) on 4 vCPUs (AMD EPYC), summing to 31 s.", "BoltzTraP2, band interpolation and Boltzmann transport, 2 runs (4 atoms, 3 bands): 3 s (98 irreducible k-points) and 3 s (266 irreducible k-points) on 4 vCPUs (AMD EPYC).", "Together these used 2.5 vCPU-minutes."]}}